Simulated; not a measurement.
{"formula": "La2Ag15In2", "space_group": "R-3m", "property": "orbital make-up of the electronic states", "method": {"name": "r²SCAN, with Löwdin's projections of the states", "program": "our DFT code", "known_error": "In our tests on 61 crystals, our DFT code and VASP agreed within 0.05 eV on a centre and 1 point on a share nine times in ten, but another choice of orbitals often changes a share by 10 to 60% of itself, and typically moves a centre by 0.1 eV, or by 0.3 for an early metal's d and 0.7 for a metal's p."}, "notes": ["Our DFT code projects the states on free atoms' orbitals, made orthogonal by Löwdin's method, and our own script averages over energy, so counts and shares are approximate.", "A shell's centre is the mean energy of the middle 80% of its filled states, over all its element's atoms, and its marks are the means around their 10% and 90% points. Its count includes its share of the bonds, so a formally empty shell has one too.", "Energies are from the Fermi level, and states are counted down to −12 eV, or −17 for La 5d, In 5s and In 5p. A shell may have gaps between its marks, so its centre is a mean and needn't be a level. Weight in a distant band can pull a mark far out, and the centre too.", "Densities of states are of both spins, and are converged to about 5%, except beside narrow peaks and in dips. Those at the Fermi level are averaged over about 0.1 eV, so beside a steep edge they take in its tail.", "The rest of the states lies in shells that aren't named, such as most elements' outer s, or in no orbital, as between the atoms. Most metals' empty p shells aren't projected on, so their neighbours' counts and shares take in part of that weight.", "The d shell of La is wide enough to take in part of the neighbours' states, so its weight in the filled states and at the Fermi level can be too high.", "The f shell of La is empty in the free atom, so its count is mixed in from other states, and its weight in the filled states and at the Fermi level depends much on the projection.", "These states are calculated without spin–orbit coupling, which would split In 5p."], "structure": {"cell": {"a": 9.691, "c": 14.216}, "sites": [["La", "6c", 0, 0, 0.346], ["Ag", "9d", 0.5, 0, 0.5], ["Ag", "18f", 0.3038, 0, 0], ["Ag", "18h", 0.1635, 0.8365, 0.4841], ["In", "6c", 0, 0, 0.1029]], "relaxed_in": "r²SCAN", "starting_structure": "a calculated one from the Alexandria database"}, "values": {"filled_shells": {"La 5d": {"electrons_per_atom": 2.2, "centre_eV": -2.15, "lower_mark_eV": -5.6, "upper_mark_eV": -0.1}, "La 4f": {"electrons_per_atom": 0.1, "centre_eV": -2.08, "lower_mark_eV": -5.4, "upper_mark_eV": -0.1}, "Ag 4d": {"electrons_per_atom": 9.8, "centre_eV": -4.86, "lower_mark_eV": -6.1, "upper_mark_eV": -3.6}, "In 5s": {"electrons_per_atom": 1.4, "centre_eV": -5.45, "lower_mark_eV": -8.1, "upper_mark_eV": -1.5}, "In 5p": {"electrons_per_atom": 2.5, "centre_eV": -2.99, "lower_mark_eV": -6.3, "upper_mark_eV": -0.3}}, "states_at_the_fermi_level_per_eV_per_atom": 0.52, "mean_states_per_eV_per_atom_in_ranges_from_the_fermi_level": {"−1.5 to 0 eV": 0.35, "−0.3 to 0 eV": 0.49, "0 to 0.3 eV": 0.52, "0 to 1.5 eV": 0.71}, "shares_at_the_fermi_level_percent": {"La 5d": 34, "In 5p": 16, "Ag 4d": 10, "La 4f": 2, "In 5s": 1, "the rest": 36}, "states_at_the_fermi_level_per_eV_per_atom_of_its_element": {"La 5d": 1.71, "La 4f": 0.1, "Ag 4d": 0.069, "In 5s": 0.042, "In 5p": 0.8}}, "ground_state": {"method": "r²SCAN", "program": "our DFT code", "energy_above_hull_meV_per_atom": 53, "magnetic_order": "none"}, "notes_on_the_results": {"notes": ["Within 1.5 eV of the Fermi level the density of states, per eV and atom and averaged over about 0.1 eV, is highest (3.84) at the upper end of that range. Within 1.5 eV of the Fermi level it is lowest (0.23) at −1.10 eV."]}, "run_times": {"this_property": ["Our DFT code, r²SCAN single point with density of states (19 atoms, 5×5×5 k-mesh, 9×9×9 k-mesh for the density of states): 60 s on 16 vCPUs (Intel Xeon)."]}}